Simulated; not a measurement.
{"formula": "MgSiAs2", "space_group": "I-42d", "property": "point defect", "of": {"defect": "Nd on Mg's site"}, "method": {"name": "HSE06 supercell at one k-point, with the atoms held where r²SCAN left them after a search in PBEsol, and corrected for its size, with the 4f electrons of Nd held in the core, as many as Nd³⁺ has", "program": "VASP 6.6.1, with our DFT code for the band gap and the permittivities, and pydefect 0.10.1 for the correction", "known_error": "This sort of defect wasn't checked systematically, but donors' levels deeper than 0.1 eV were 0.3 eV from measured ones on average, and anion vacancies' 0.5 eV; any level at which the 4f shell of Nd gains or loses an electron is missing, and so is any charge that needs one."}, "notes": ["Charges from +1 to −3 were calculated, in a supercell of 48 atoms whose images lie 10.8 Å apart. There, at one k-point, VASP relaxed 17 defect structures with PBEsol, and then, with r²SCAN, the best at each charge that the defect held. A relaxation stops, often at its first step in the second functional, once it is predicted to gain under 4 meV more in the first or 8 meV in the second, and that gain is counted. One that runs out of steps may have up to 50 meV left. The size correction (after Kumagai and Oba) uses a static permittivity of 10.7 to 11.0 by axis.", "Only the nearest neighbours are listed, so longer bonds may be left out.", "The remaining notes are on the crystal's structure and ground state.", "The gap in r²SCAN is typically 20 to 30% too narrow, by our tests."], "caution": "Some of these results are doubtful; see the notes after them.", "values": {"host_band_gap_eV": 1.81, "stable_charges": [1, 0], "transition_levels": [{"charges": "+1/0", "above_valence_band_eV": 1.74, "below_conduction_band_eV": 0.07}]}, "structure": {"cell": {"a": 5.917, "c": 10.686}, "sites": [["Mg", "4a", 0, 0, 0], ["Si", "4b", 0, 0, 0.5], ["As", "8d", 0.2865, 0.25, 0.125]], "relaxed_in": "r²SCAN", "starting_structure": "a calculated one from the Materials Project"}, "ground_state": {"method": "r²SCAN", "program": "our DFT code", "energy_above_hull_meV_per_atom": 0, "magnetic_order": "none"}, "notes_on_the_results": {"notes": ["VASP then ran HSE06 on three of the defect's structures and on the perfect cell, with the atoms held. Those are the states that were stable in r²SCAN or might become so, and the hybrid hasn't tested any other charge. The valence-band top is the perfect cell's highest level, moved by r²SCAN's step from its k-point to the true top, and the gap of 1.8 eV is HSE06's by our DFT code.", "As the Fermi level rises through the gap, the defect's charge goes from +1 to 0. (+1/0) lies 1.74 eV above the valence-band top and 0.07 eV below the conduction-band bottom. No negative state was found to be stable in the gap (though the crossing (0/−1) lies only 0.15 eV inside the conduction band).", "Counting from the valence-band top, the study from r²SCAN's energies, in the same gap, has (+1/0) at 1.69 eV.", "At a charge of +1, it has 4 As at 2.84 Å, where Mg had 4 As at 2.62 Å. At a charge of 0, with one unpaired electron and 59% of the atoms' spin on one Nd, it has 5 As at 2.85 to 3.43 Å and 1 Si at 3.41 Å, where Mg had 4 As at 2.62 Å, and lies 0.9 Å off the site, and one As atom has moved 0.8 Å away from the defect's site.", "At a charge of −3 at least one starting structure didn't settle, or rearranged the whole cell, and is left out. The 4f electrons of Nd are held in the core, so any band edge, level or trapping that they would bring is left out."]}, "run_times": {"this_property": ["Our DFT code, r²SCAN single point (8 atoms, 75 k-points): 7 s on 4 vCPUs (Intel Xeon).", "Our DFT code, HSE06 single point with band energies (8 atoms, 75 k-points, bands at 3 k-points): 53 s on 16 vCPUs (Intel Xeon).", "Our DFT code, r²SCAN single point with band energies (8 atoms, 5×5×5 k-mesh, bands at 4 k-points): 11 s on 4 vCPUs (Intel Xeon).", "Our DFT code, r²SCAN DFPT Γ-point phonons, permittivity and Born charges with their ground state (8 atoms, 75 k-points, 144-point k-mesh for the field's response in a reduced basis): 3.8 min on 16 vCPUs (Intel Xeon).", "pydefect, finite-size charge corrections, 20 runs: 2 to 3 s each on 4 vCPUs, summing to 50 s.", "Its runs, timed or not, include those on the perfect crystal, and the semilocal search for the defect's structures."]}}